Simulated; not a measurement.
{"formula": "Tl3NbSe4", "space_group": "I-43m", "property": "dielectric response", "method": {"name": "r²SCAN perturbation theory for the field, and r²SCAN+rVV10 finite displacements for the vibrations, at 0 K", "program": "dft", "known_error": "In our tests against measurements, in r²SCAN, electronic permittivities over 5, in transition metals' compounds, were typically 16% too high (12 crystals), and static ones under 20 in those compounds were 13% off (10, mostly measured at room temperature)."}, "notes": ["The indices and the reflectance, at normal incidence, hold well below the gap and above the vibrations, and the polarisability is by Clausius and Mossotti's relation.", "Tensors have x along a and y in the plane of a and b, and a Born tensor is that of the atom at its site's listed position, with a row for each direction of the field.", "The listed frequencies are harmonic, at Γ and transverse, with each degenerate set given once. Stability away from Γ wasn't calculated.", "The static permittivity is for a cell that keeps its shape, so it leaves out any part from a piezoelectric strain.", "The values leave out spin–orbit coupling.", "The remaining notes are on the crystal's structure and ground state.", "The gap in r²SCAN+rVV10 is typically 20 to 30% too narrow, by our tests.", "With spin–orbit coupling a gap in r²SCAN+rVV10 is usually too narrow, so it needn't be nearer the real one than the gap without."], "values": {"static_permittivity": 18.5, "electronic_permittivity": 7.67, "ionic_permittivity": 10.9, "refractive_index": 2.77, "principal_refractive_indices": [2.769, 2.769, 2.769], "birefringence": 0.0, "reflectance_below_the_gap": 0.22, "electronic_polarisability_Å3_per_formula_unit": 39.9, "static_permittivity_tensor": [[18.5, 0, 0], [0, 18.5, 0], [0, 0, 18.5]], "electronic_permittivity_tensor": [[7.67, 0, 0], [0, 7.67, 0], [0, 0, 7.67]], "born_charges_e": [{"site": "Tl", "mean": 2.18, "tensor": [[3.86, 0, 0], [0, 1.34, 0], [0, 0, 1.34]]}, {"site": "Nb", "mean": 1.84}, {"site": "Se", "mean": -2.1, "tensor": [[-2.1, -0.56, -0.56], [-0.56, -2.1, -0.56], [-0.56, -0.56, -2.1]]}], "infrared_active_frequencies_cm-1": [32, 63, 105, 314], "permittivity_that_each_adds": [0.08, 10.3, 0.15, 0.36], "other_optical_frequencies_cm-1": [30, 86, 92, 243], "highest_polar_longitudinal_frequency_cm-1": 322}, "structure": {"cell": {"a": 7.858}, "sites": [["Tl", "6b", 0, 0.5, 0.5], ["Nb", "2a", 0, 0, 0], ["Se", "8c", 0.1768, 0.1768, 0.1768]], "relaxed_in": "r²SCAN+rVV10", "starting_structure": "a calculated one from the Materials Project"}, "ground_state": {"method": "r²SCAN+rVV10", "program": "dft", "energy_above_hull_meV_per_atom": 0, "magnetic_order": "none"}, "notes_on_the_results": {"notes": ["Of the 10.9 that the ions add to the mean permittivity, 10.3 comes from the vibration at 63 cm⁻¹ (kinetic energy 49% Tl, 37% Se and 13% Nb). The polar vibrations' mean frequency, weighted by what each adds and taken over inverse squares, is 64 cm⁻¹.", "The lowest optical vibration's kinetic energy is 79% Tl and 21% Se, and the highest one's 61% Nb and 39% Se."]}, "run_times": {"this_property": ["r²SCAN+rVV10 finite-difference Γ-point phonons with their ground state (8 atoms, 4×4×4 k-mesh): 93 s on 4 vCPUs (Intel Xeon Platinum 8375C).", "r²SCAN DFPT permittivity and Born charges with their ground state (8 atoms, 4×4×4 k-mesh, further k-points of its own for the field's response): 64 s on 4 vCPUs (Intel Xeon Platinum 8223CL).", "Together these used 10 vCPU-minutes."]}}